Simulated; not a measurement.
{"formula": "La3Ag3Al8", "space_group": "Immm", "property": "Bader charges", "method": {"name": "r²SCAN, with Bader's analysis of the density", "program": "our DFT code", "known_error": "In our tests on over 100 crystals, our DFT code's and VASP's mean charges of an element differed by 0.01 e in the median, and by about 0.3 e at most, in perchlorates, where our DFT code's match a calculation with all the electrons."}, "notes": ["Sites are numbered by element in the order of the structure's list, and are given only where an element's atoms differ by 0.05 e or more.", "A Bader charge is not an oxidation state: in a salt it's usually smaller, and in an alloy it also counts how the atoms share the space.", "Our own script averages the atoms' charges, and gives any maximum of the density on a bond between two like atoms of a non-metal or metalloid to those atoms.", "Electrons between the atoms, as in an electride, count as an atom's unless the density has a maximum there."], "values": {"mean_charges_e": {"La": 1.3, "Ag": -0.98, "Al": -0.12}, "charges_of_unlike_sites_e": {"Ag1": -0.83, "Ag2": -1.06, "Al1": -0.05, "Al2": -0.18}, "mean_basin_volumes_Å3": {"La": 23.0, "Ag": 23.8, "Al": 19.3}}, "structure": {"cell": {"a": 4.541, "b": 9.802, "c": 13.244}, "sites": [["La", "2a", 0, 0, 0], ["La", "4i", 0, 0, 0.2989], ["Ag", "2d", 0.5, 0, 0.5], ["Ag", "4h", 0, 0.202, 0.5], ["Al", "8l", 0, 0.2824, 0.1349], ["Al", "8l", 0, 0.3631, 0.3396]], "relaxed_in": "r²SCAN", "starting_structure": "a calculated one from the Alexandria database"}, "ground_state": {"method": "r²SCAN", "program": "our DFT code", "energy_above_hull_meV_per_atom": 56, "magnetic_order": "none"}, "run_times": {"this_property": ["Our DFT code, r²SCAN single point with Bader charges (14 atoms, 288 k-points): 18 s on 16 vCPUs (AMD EPYC)."]}}